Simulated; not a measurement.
{"material": "amorphous SiO₂/largely crystalline HfO₂ with an oxide layer of 50% Mg and 50% V, at 3.6×10¹⁴ cations/cm²", "family": "thinner and thicker dipole layers between amorphous silica and largely crystalline hafnia", "design": {"dopant": "V", "codopant": "Mg", "share": 50, "cations": 4}, "added_cations_1e14_per_cm2": {"Mg": 1.81, "V": 1.81}, "method": "Learned potentials made this structure. NEP89 quenched the two films, and PET-MAD relaxed them, and then, with every mass set to 25 u, melted the middle of the stack at 5000 K, held it at 3200 K for 4.5 ps, cooled it to 1400 K in 9 ps and then to 100 K, and relaxed it. r²SCAN at 500 eV (PAW, Γ point, dipole correction) then relaxed it for up to 12 steps, towards 0.12 eV/Å. Atoms tagged 0 stayed where the potentials put them, and those tagged 2 moved as one body. The undoped stacks' and crystalline oxides' values were calculated beforehand in the DFT code, with the same PAW files. A threshold shift is the vacuum step of a blank, which is the same stack with a layer of HfO₂, less this stack's. The blank's layer has as many cations as this one. What HSE06 adds to the blank is taken from a blank with eight. No cell was tested for whether bonds still join the silica to the hafnia.", "check_against_measurements": "At this dose the method failed its check. With La, Al and Y, mean shifts from the blank were 0.165 V off, where predicting no shift gives 0.166, though the three came out in the measured order. From the stack with no layer, which wasn't the check's zero, they were 0.05 V off. The measured values were interpolated or scaled from other doses, and the other elements and quantities are unchecked at this one. Measured with Mg alone, in other stacks: −0.2 V (Ritzenthaler et al., ICICDT 2015) and −0.5 V (Sato et al., VLSI Symposium 2008), both at unknown doses. No measured shift was compared for V.", "limits": "There is no silicon channel, gate metal or fixed charge, and the layer was put at the interface by hand. The potentials have no explicit long-range electrostatics. PET-MAD's energies favour large dipoles more than r²SCAN's do, so it probably exaggerates differences between layers. The slab's free faces can set its gap. The melt's height is fixed by an assumed volume for each oxide, which the added thickness mostly repeats.", "note": "This is one small glass. Its step scatters from glass to glass by 0.6 to 1.2 V, depending on the layer, so only the mean of many is a prediction. A state's shares are as the DFT code divides it among the atoms, and another division would give other shares.", "zero_of_the_shifts": "The blank only adds HfO₂ to HfO₂, which should shift nothing, yet its vacuum step lies 0.21 ± 0.05 V from that of the stack with no layer, for an unknown cause. So the zero of these shifts is unsure by about that much, and those from the blank were mostly more negative than the measured ones. This layer's mean shift is negative from the blank and positive from the stack with no layer, so the calculation doesn't show which way it moves a threshold.", "threshold_shift_of_all_cells_V": {"mean": -0.188, "standard_error": 0.069, "cells": 125, "mean_from_the_stack_with_no_layer": 0.022}, "r2SCAN": {"vacuum_step_hafnia_less_silica_eV": -0.395, "slab_gap_eV": 1.645, "highest_filled_state_shares": {"O": 0.95, "Si": 0.0, "Hf": 0.05, "Mg": 0.0, "V": 0.0}, "lowest_empty_state_shares": {"O": 0.26, "Si": 0.02, "Hf": 0.0, "Mg": 0.0, "V": 0.71}, "threshold_shift_V": -0.934, "largest_force_left_eV_per_angstrom": 0.314, "dopants": {"Mg": {"effective_coordination_number": 4.05, "oxygen_bond_angstrom": 2.039, "share_of_its_oxygens_on_Si": 0.67, "share_of_its_oxygens_on_Hf": 0.56}, "V": {"effective_coordination_number": 3.92, "oxygen_bond_angstrom": 1.709, "share_of_its_oxygens_on_Si": 0.62, "share_of_its_oxygens_on_Hf": 0.38}}, "Si_O_Si_bridges": 42, "oxygens_on_one_Si": 12, "O_O_bonds": 0}, "structure_from_the_learned_potentials": {"cell_angstrom": [10.5, 10.5, 28.0], "elements": "O Si O O Si O O O Si O O O Si Si O O Si O O Si Si Si O O O O O O O Si Si O O Si O Si Si O Si O O O O O O O Si O O Si O Si O Si O Si O O O Si O O O Si O O Si Si O O O O O O Hf O O Hf O Hf O Hf O O Hf O O O O O O Hf O O Hf Hf O O Hf O Hf O O O O O O Hf Hf Hf O Hf O Hf Hf O Hf O O O O Hf O O O Hf Hf O O Hf O O O Hf O O Hf O O O Hf O O O O O O O Mg O Mg O O V V", "tags": "11101001111001111000000001101101110011010000100011111010011010010000101122212222121121212211212111112211211111222112112211221221122212111222122111111111111", "positions_angstrom": [[1.628, 7.812, 13.93], [8.405, 1.762, 13.17], [6.0, 6.195, 9.178], [5.727, 4.44, 7.505], [6.456, 7.373, 11.345], [9.86, 3.636, 6.106], [4.069, 10.345, 7.844], [10.02, 1.83, 12.846], [1.823, 0.576, 11.161], [6.991, 3.95, 9.94], [7.711, 7.366, 10.362], [3.89, 1.062, 5.502], [5.192, 7.603, 6.29], [4.647, 2.669, 13.869], [1.237, 5.45, 10.485], [3.478, 5.387, 9.012], [2.041, 6.162, 9.266], [2.062, 2.992, 5.854], [9.553, 6.292, 6.264], [6.739, 4.906, 8.663], [4.602, 10.347, 6.299], [10.162, 10.208, 6.732], [0.714, 2.523, 8.042], [4.682, 3.587, 5.418], [3.867, 2.398, 7.76], [7.888, 0.252, 12.89], [3.248, 1.09, 10.254], [0.279, 1.008, 5.934], [8.962, 2.28, 9.541], [8.425, 8.567, 9.547], [3.622, 2.554, 6.141], [2.861, 7.505, 9.741], [4.696, 2.37, 12.243], [8.419, 9.328, 12.336], [6.201, 0.14, 6.467], [4.479, 6.776, 9.133], [0.042, 7.5, 13.753], [0.689, 1.364, 10.38], [4.22, 1.172, 8.786], [5.495, 1.246, 9.826], [7.399, 4.626, 5.53], [4.439, 8.884, 5.592], [8.222, 4.952, 7.977], [5.248, 6.187, 5.495], [5.577, 1.586, 14.647], [1.017, 6.368, 7.971], [5.783, 4.693, 5.913], [9.318, 7.638, 8.599], [10.364, 6.393, 12.547], [0.253, 5.087, 11.717], [4.702, 10.224, 12.116], [4.696, 1.079, 11.286], [1.84, 9.544, 11.307], [8.778, 4.847, 6.43], [8.136, 2.182, 14.665], [7.301, 9.563, 6.969], [8.658, 9.953, 6.19], [0.984, 4.035, 12.796], [6.22, 5.966, 12.144], [10.303, 7.266, 7.355], [7.744, 2.643, 11.985], [10.142, 0.188, 8.286], [4.367, 7.405, 7.66], [8.31, 3.318, 10.621], [7.586, 9.566, 8.572], [0.325, 8.695, 6.701], [10.347, 1.604, 9.053], [0.586, 2.57, 6.426], [9.444, 4.382, 11.08], [6.732, 8.081, 6.567], [8.931, 9.498, 10.787], [5.046, 7.762, 10.601], [8.742, 9.538, 20.568], [5.242, 6.815, 20.767], [1.743, 8.29, 22.153], [6.302, 8.116, 17.677], [3.484, 1.894, 22.577], [10.489, 0.453, 21.047], [5.235, 4.286, 20.57], [10.489, 5.702, 21.054], [9.049, 8.6, 16.923], [5.244, 8.289, 22.158], [3.388, 5.444, 18.872], [0.627, 2.212, 15.135], [6.99, 0.451, 21.054], [3.835, 8.228, 18.498], [6.988, 1.891, 22.582], [5.27, 0.862, 17.114], [10.492, 9.585, 22.52], [1.74, 6.815, 20.765], [6.927, 9.603, 15.372], [8.44, 4.507, 18.32], [1.739, 1.566, 20.761], [3.219, 2.406, 14.614], [8.736, 3.038, 22.158], [1.94, 9.269, 18.431], [3.468, 0.2, 18.915], [6.729, 6.444, 14.714], [7.188, 1.456, 16.29], [4.304, 7.17, 13.566], [1.737, 3.037, 22.154], [6.995, 9.585, 22.53], [1.302, 5.429, 16.737], [9.622, 8.769, 13.221], [3.492, 7.145, 22.577], [4.385, 6.59, 16.245], [2.322, 2.607, 17.384], [4.932, 6.507, 18.14], [0.366, 1.631, 17.168], [3.092, 7.906, 15.324], [10.489, 1.89, 22.578], [3.49, 5.702, 21.052], [8.741, 6.816, 20.766], [3.452, 1.176, 16.278], [1.642, 4.376, 18.297], [8.739, 1.568, 20.765], [10.464, 6.884, 17.172], [0.196, 0.398, 18.881], [3.494, 9.587, 22.528], [10.493, 7.143, 22.581], [8.572, 5.992, 17.037], [9.041, 9.771, 18.477], [5.247, 9.536, 20.572], [5.24, 1.564, 20.768], [3.862, 9.752, 15.235], [8.743, 8.289, 22.155], [6.989, 5.701, 21.055], [10.44, 5.596, 18.92], [0.138, 8.338, 18.728], [3.489, 0.452, 21.051], [6.98, 4.333, 22.532], [1.746, 9.536, 20.567], [8.998, 0.761, 16.967], [5.236, 3.039, 22.156], [7.123, 0.039, 18.895], [6.744, 5.565, 18.902], [5.262, 9.783, 18.477], [8.731, 4.288, 20.574], [6.994, 7.141, 22.582], [1.737, 4.286, 20.571], [7.494, 7.849, 16.054], [10.482, 4.333, 22.528], [3.485, 4.336, 22.528], [7.434, 3.073, 17.343], [5.038, 4.249, 14.016], [1.76, 8.024, 16.779], [9.855, 7.049, 15.12], [2.042, 1.354, 12.581], [5.557, 10.083, 14.033], [10.282, 3.241, 18.098], [3.399, 8.48, 11.467], [6.978, 8.491, 12.452], [1.811, 0.135, 16.819], [5.484, 5.937, 13.742], [0.994, 2.427, 13.517]]}, "structure_after_r2SCAN": {"cell_angstrom": [10.5, 10.5, 28.0], "elements": "O Si O O Si O O O Si O O O Si Si O O Si O O Si Si Si O O O O O O O Si Si O O Si O Si Si O Si O O O O O O O Si O O Si O Si O Si O Si O O O Si O O O Si O O Si Si O O O O O O Hf O O Hf O Hf O Hf O O Hf O O O O O O Hf O O Hf Hf O O Hf O Hf O O O O O O Hf Hf Hf O Hf O Hf Hf O Hf O O O O Hf O O O Hf Hf O O Hf O O O Hf O O Hf O O O Hf O O O O O O O Mg O Mg O O V V", "tags": "11101001111001111000000001101101110011010000100011111010011010010000101122212222121121212211212111112211211111222112112211221221122212111222122111111111111", "positions_angstrom": [[1.857, 7.917, 13.45], [8.387, 1.775, 13.135], [6.004, 6.197, 9.191], [5.727, 4.44, 7.505], [6.424, 7.445, 11.26], [9.86, 3.636, 6.106], [4.069, 10.345, 7.844], [9.981, 1.862, 12.669], [1.876, 0.557, 11.081], [6.959, 3.924, 9.915], [7.713, 7.401, 10.323], [3.89, 1.062, 5.502], [5.192, 7.603, 6.29], [4.748, 2.722, 13.747], [1.241, 5.108, 10.233], [3.532, 5.345, 8.866], [2.071, 6.012, 9.184], [2.062, 2.992, 5.854], [9.553, 6.292, 6.264], [6.739, 4.906, 8.663], [4.602, 10.347, 6.299], [10.162, 10.208, 6.732], [0.714, 2.523, 8.042], [4.682, 3.587, 5.418], [3.867, 2.398, 7.76], [7.981, 0.217, 12.99], [3.277, 1.12, 10.224], [0.279, 1.008, 5.934], [8.955, 2.269, 9.517], [8.446, 8.594, 9.536], [3.622, 2.554, 6.141], [2.818, 7.319, 9.825], [4.65, 2.523, 12.112], [8.447, 9.335, 12.301], [6.201, 0.14, 6.467], [4.479, 6.776, 9.133], [0.26, 7.505, 13.376], [0.724, 1.377, 10.355], [4.22, 1.172, 8.786], [5.524, 1.295, 9.766], [7.399, 4.626, 5.53], [4.439, 8.884, 5.592], [8.222, 4.952, 7.977], [5.248, 6.187, 5.495], [5.829, 1.663, 14.309], [1.017, 6.368, 7.971], [5.783, 4.693, 5.913], [9.318, 7.638, 8.599], [10.583, 6.492, 12.092], [0.276, 5.024, 11.506], [4.812, 10.362, 12.099], [4.757, 1.174, 11.242], [1.877, 9.523, 11.115], [8.778, 4.847, 6.43], [8.268, 2.318, 14.602], [7.301, 9.563, 6.969], [8.658, 9.953, 6.19], [1.01, 4.062, 12.64], [6.204, 5.978, 11.974], [10.303, 7.266, 7.355], [7.668, 2.551, 11.912], [10.142, 0.188, 8.286], [4.367, 7.405, 7.66], [8.267, 3.281, 10.595], [7.586, 9.566, 8.572], [0.325, 8.695, 6.701], [10.347, 1.604, 9.053], [0.586, 2.57, 6.426], [9.373, 4.366, 11.073], [6.732, 8.081, 6.567], [8.922, 9.564, 10.749], [4.995, 7.82, 10.547], [8.624, 9.673, 20.187], [5.125, 6.95, 20.386], [1.625, 8.424, 21.772], [6.38, 8.182, 17.8], [3.366, 2.028, 22.195], [10.371, 0.588, 20.665], [5.118, 4.42, 20.189], [10.371, 5.836, 20.672], [8.937, 8.56, 16.446], [5.127, 8.423, 21.776], [3.289, 5.564, 18.519], [0.693, 2.306, 14.913], [6.872, 0.586, 20.673], [3.766, 8.353, 18.135], [6.87, 2.026, 22.201], [5.162, 1.077, 16.824], [10.375, 9.719, 22.139], [1.622, 6.949, 20.384], [6.648, 9.606, 15.434], [8.391, 4.602, 17.996], [1.621, 1.7, 20.38], [3.394, 2.43, 14.572], [8.619, 3.172, 21.776], [1.838, 9.318, 18.068], [3.347, 0.331, 18.456], [6.861, 6.502, 14.423], [7.106, 1.529, 16.118], [4.323, 7.175, 13.352], [1.619, 3.172, 21.773], [6.878, 9.719, 22.149], [1.336, 5.469, 16.422], [9.717, 8.74, 13.066], [3.374, 7.28, 22.195], [4.729, 6.836, 15.999], [2.146, 2.655, 17.223], [4.902, 6.604, 17.977], [0.171, 1.685, 16.885], [3.171, 7.958, 15.09], [10.371, 2.025, 22.197], [3.372, 5.836, 20.67], [8.624, 6.95, 20.385], [3.264, 1.267, 16.246], [1.531, 4.448, 18.005], [8.621, 1.703, 20.383], [10.425, 6.91, 16.732], [0.005, 0.459, 18.554], [3.377, 9.722, 22.147], [10.376, 7.277, 22.2], [8.502, 6.034, 16.639], [8.912, 9.741, 18.07], [5.13, 9.67, 20.19], [5.122, 1.699, 20.387], [3.815, 9.791, 15.129], [8.626, 8.423, 21.773], [6.872, 5.835, 20.674], [10.345, 5.695, 18.543], [0.034, 8.408, 18.299], [3.372, 0.586, 20.67], [6.862, 4.468, 22.15], [1.628, 9.671, 20.186], [8.916, 0.713, 16.609], [5.119, 3.174, 21.775], [7.039, 0.236, 18.483], [6.68, 5.655, 18.555], [5.211, 9.909, 18.082], [8.613, 4.422, 20.192], [6.876, 7.276, 22.201], [1.619, 4.421, 20.19], [7.212, 7.802, 15.995], [10.364, 4.468, 22.146], [3.368, 4.471, 22.147], [7.355, 3.145, 17.134], [5.124, 4.312, 13.944], [1.744, 8.056, 16.417], [10.259, 6.847, 14.713], [2.062, 1.296, 12.537], [5.506, 10.182, 13.952], [10.143, 3.332, 17.78], [3.139, 8.188, 11.631], [6.991, 8.52, 12.39], [1.578, 0.174, 16.509], [5.548, 5.97, 13.58], [0.955, 2.436, 13.29]]}, "run_times": ["melt and quench of 2 cells with the learned potential PET-MAD, 64 runs (155 atoms): 1,816 to 5,618 s each on 4 vCPUs (AMD EPYC, Intel Xeon).", "r²SCAN relaxation, 128 runs (155 atoms): 90 to 798 s each on 16 vCPUs (AMD EPYC, Intel Xeon).", "HSE06 single point, 4 runs (155 atoms): 434 to 780 s each on 16 vCPUs (AMD EPYC)."]}